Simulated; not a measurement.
{"formula": "Sr3VN3", "space_group": "Cmcm", "property": "phonon spectrum", "method": {"name": "harmonic phonons by finite displacements in r²SCAN", "program": "The DFT code for the forces and phonopy 4.13 for the interpolation, with our own scripts for the force constants and sums", "known_error": "In our tests of r²SCAN on insulators without moments, the highest optical frequency at Γ, without any longitudinal shift, was typically 1.3% from the measured one (91 crystals) and the entropy at 298 K 1.2% (62), with nine in ten within about 6 and 4%, but one soft polar mode was 30% too low."}, "notes": ["The force constants are from frozen waves at 6 distinct wavevectors, on a superlattice that is at least 10 Å across.", "The LO–TO splitting is from Born charges and ε∞ found by perturbation theory with r²SCAN.", "The optical frequencies at Γ are without the shift of the longitudinal modes.", "The sums over the modes are given whether or not the crystal survives to each temperature, and leave out anharmonicity and thermal expansion.", "An instability between the calculated wavevectors could be missed, as could a weak one to a uniform strain.", "The Debye temperature is that of a Debye spectrum with the same mean frequency, and can lie far from the usual one, which rests on the sound waves.", "The dispersion's lines are in the reciprocal axes of the conventional cell, and run from Γ up to the wave that doubles the primitive cell. A point with * is interpolated, which is least sure for the lowest branches, and can make a real mode imaginary. At ζ = 0 the longitudinal modes have their shift for that direction.", "Wavevectors q are in the reciprocal axes of the conventional cell. After ≡ comes the shortest equivalent one."], "structure": {"cell": {"a": 8.889, "b": 10.87, "c": 5.413}, "sites": [["Sr", "4c", 0, 0.1093, 0.25], ["Sr", "8g", 0.208, 0.384, 0.25], ["V", "4c", 0, 0.7012, 0.25], ["N", "4c", 0, 0.8691, 0.25], ["N", "8g", 0.1833, 0.6292, 0.25]], "relaxed_in": "r²SCAN", "starting_structure": "a calculated one from the Open Quantum Materials Database"}, "values": {"has_imaginary_modes": false, "highest_frequency_cm-1": 789, "optical_frequencies_at_gamma_cm-1": [39, 79, 109, 113, 115, 122, 123, 126, 133, 136, 141, 143, 146, 165, 179, 183, 190, 192, 199, 203, 204, 214, 224, 249, 255, 257, 271, 275, 323, 335, 363, 421, 444, 689, 692, 698, 712, 742, 753], "highest_longitudinal_frequency_at_gamma_cm-1": 788, "frequencies_at_zone_boundary_cm-1": {"q = (1, 0, 0) ≡ (0, 1, 0)": [47, 77, 81, 88, 93, 94, 100, 107, 107, 134, 137, 142, 147, 151, 152, 158, 160, 170, 170, 186, 199, 199, 202, 210, 217, 231, 253, 255, 272, 277, 282, 285, 387, 396, 399, 409, 692, 700, 728, 736, 742, 773], "q = (1/2, 1/2, 0)": [54, 60, 64, 77, 97, 99, 114, 117, 122, 122, 123, 127, 130, 137, 142, 158, 167, 172, 190, 193, 199, 200, 218, 226, 231, 232, 238, 256, 265, 278, 291, 296, 352, 361, 426, 434, 693, 694, 719, 735, 750, 782], "q = (0, 0, 1/2)": [63, 63, 77, 77, 82, 82, 101, 101, 121, 121, 137, 137, 139, 139, 166, 166, 167, 167, 186, 186, 194, 194, 257, 257, 263, 263, 269, 269, 292, 292, 326, 326, 348, 348, 439, 439, 690, 690, 697, 697, 743, 743], "q = (1, 0, 1/2)": [66, 66, 97, 97, 108, 108, 118, 118, 128, 128, 141, 141, 145, 145, 145, 145, 172, 172, 174, 174, 202, 202, 228, 228, 258, 258, 286, 286, 303, 303, 312, 312, 378, 378, 406, 406, 708, 708, 713, 713, 745, 745], "q = (1/2, 1/2, 1/2)": [73, 73, 92, 92, 97, 97, 114, 114, 119, 119, 127, 127, 142, 142, 153, 153, 171, 171, 188, 188, 202, 202, 245, 245, 262, 262, 272, 272, 306, 306, 317, 317, 357, 357, 425, 425, 690, 690, 727, 727, 736, 736]}, "dispersion_cm-1": {"(ζ, 0, 0)": {"ζ = 0": [0, 0, 0, 39, 91, 109, 113, 115, 122, 123, 126, 133, 136, 141, 143, 165, 170, 179, 183, 190, 192, 199, 204, 214, 224, 245, 249, 255, 257, 275, 285, 323, 335, 363, 421, 458, 689, 692, 698, 742, 753, 788], "ζ = 1/2*": [49, 52, 71, 76, 98, 105, 107, 108, 120, 122, 126, 133, 135, 135, 148, 158, 164, 182, 189, 197, 198, 203, 204, 211, 230, 236, 236, 263, 266, 272, 281, 305, 349, 371, 425, 436, 688, 703, 711, 738, 746, 787], "ζ = 1": [47, 77, 81, 88, 93, 94, 100, 107, 107, 134, 137, 142, 147, 151, 152, 158, 160, 170, 170, 186, 199, 199, 202, 210, 217, 231, 253, 255, 272, 277, 282, 285, 387, 396, 399, 409, 692, 700, 728, 736, 742, 773]}, "(0, ζ, 0)": {"ζ = 0": [0, 0, 0, 39, 79, 109, 113, 115, 122, 123, 126, 133, 136, 141, 143, 146, 177, 179, 183, 192, 199, 203, 204, 214, 224, 249, 255, 257, 264, 271, 275, 323, 335, 363, 421, 444, 692, 698, 712, 742, 749, 770], "ζ = 1/2*": [36, 46, 53, 79, 86, 103, 109, 112, 115, 121, 126, 137, 143, 145, 145, 153, 162, 179, 184, 191, 195, 201, 205, 216, 230, 238, 244, 259, 266, 267, 281, 308, 361, 381, 409, 428, 693, 697, 723, 741, 743, 771], "ζ = 1": [47, 77, 81, 88, 93, 94, 100, 107, 107, 134, 137, 142, 147, 151, 152, 158, 160, 170, 170, 186, 199, 199, 202, 210, 217, 231, 253, 255, 272, 277, 282, 285, 387, 396, 399, 409, 692, 700, 728, 736, 742, 773]}, "(0, 0, ζ)": {"ζ = 0": [0, 0, 0, 39, 79, 109, 113, 115, 122, 123, 126, 133, 136, 141, 143, 146, 165, 179, 183, 190, 199, 203, 204, 213, 224, 249, 250, 257, 271, 275, 286, 323, 335, 363, 421, 444, 689, 692, 698, 712, 742, 753], "ζ = 1/4*": [41, 46, 48, 75, 85, 97, 104, 105, 115, 123, 123, 130, 142, 143, 157, 157, 168, 176, 180, 193, 196, 198, 221, 242, 247, 259, 262, 277, 279, 283, 285, 330, 339, 358, 428, 443, 689, 692, 695, 707, 741, 749], "ζ = 1/2": [63, 63, 77, 77, 82, 82, 101, 101, 121, 121, 137, 137, 139, 139, 166, 166, 167, 167, 186, 186, 194, 194, 257, 257, 263, 263, 269, 269, 292, 292, 326, 326, 348, 348, 439, 439, 690, 690, 697, 697, 743, 743]}}, "density_of_states": {"bin_width_cm-1": 40, "percent_of_modes": [0, 7, 13, 18, 11, 8, 11, 7, 3, 3, 4, 0, 0, 0, 0, 0, 0, 7, 6, 1]}, "mean_frequency_cm-1": 273, "mean_frequency_by_element_cm-1": {"Sr": 130, "V": 325, "N": 399}, "debye_temperature_of_the_mean_frequency_K": 523, "widest_gap_cm-1": 230, "branch_groups": [{"branches": 36, "range_cm-1": [0, 458], "kinetic_energy_percent": {"Sr": 50, "N": 37, "V": 13}}, {"branches": 6, "range_cm-1": [688, 789], "kinetic_energy_percent": {"N": 78, "V": 22}}], "zero_point_energy_meV_per_atom": 50.7, "vibrational_free_energy_meV_per_atom": {"50 K": 50, "100 K": 48, "200 K": 33, "298 K": 10, "600 K": -100, "1000 K": -304}, "vibrational_entropy_J_per_K_mol_atoms": {"50 K": 2.3, "100 K": 8.2, "200 K": 18.8, "298 K": 26.6, "600 K": 42.4, "1000 K": 54.7}, "isochoric_heat_capacity_J_per_K_mol_atoms": {"50 K": 5.1, "100 K": 12.0, "200 K": 18.3, "298 K": 21.0, "600 K": 23.7, "1000 K": 24.5}, "isochoric_specific_heat_at_298_K_J_per_g_K": 0.412, "mean_on_site_force_constant_N_per_m": {"Sr": 100, "V": 457, "N": 166}, "rms_displacement_along_one_axis_at_298_K_Å": {"Sr": 0.091, "V": 0.072, "N": 0.097}, "rms_displacement_along_one_axis_at_0_K_Å": {"Sr": 0.042, "V": 0.039, "N": 0.063}, "rms_displacement_by_axis_at_298_K_Å": {"Sr": {"a": 0.096, "b": 0.091, "c": 0.084}, "V": {"a": 0.079, "b": 0.069, "c": 0.069}, "N": {"a": 0.094, "b": 0.093, "c": 0.104}}}, "ground_state": {"method": "r²SCAN", "program": "dft", "energy_above_hull_meV_per_atom": 65, "magnetic_order": "none"}, "notes_on_the_results": {"notes": ["The zone's boundary is listed only where a wave doubles the cell. The softest mode there has 67% of its kinetic energy on Sr, 17% on V and 16% on N. N moves furthest.", "The remaining notes are on the crystal's structure and ground state.", "At its size, the gap in r²SCAN is typically 20 to 40% too narrow, by our tests, and can be under half the real one."]}, "run_times": {"this_property": ["r²SCAN single point (14 atoms, 128 k-points): 25 s on 4 vCPUs (Intel Xeon).", "r²SCAN single point, 58 runs: from 9 s (14 atoms, 128 k-points) to 55 s (28 atoms, 64 k-points) on 16 vCPUs (AMD EPYC), summing to 24 min.", "r²SCAN DFPT permittivity and Born charges with their ground state (14 atoms, 90 k-points, further k-points of its own for the field's response): 19 s on 16 vCPUs (AMD EPYC).", "phonopy, phonon spectrum and thermal properties from given force constants (14 atoms): 4 s on 4 vCPUs (AMD EPYC).", "phonopy, phonon density of states from given force constants (14 atoms): 2 s on 4 vCPUs (AMD EPYC).", "phonopy, phonon dispersion from given force constants (14 atoms): 1 s on 4 vCPUs (AMD EPYC).", "Together these used 6.5 vCPU-hours."]}}